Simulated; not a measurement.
{"formula": "KSbO2", "space_group": "C2/c", "property": "orbital make-up of the electronic states", "method": {"name": "r²SCAN, with Löwdin's projections of the states", "program": "our DFT code", "known_error": "In our tests on 61 crystals, our DFT code and VASP agreed within 0.05 eV on a centre and 1 point on a share nine times in ten, but another choice of orbitals often changes a share by 10 to 60% of itself, and typically moves a centre by 0.1 eV, or by 0.3 for an early metal's d and 0.7 for a metal's p."}, "notes": ["Our DFT code projects the states on free atoms' orbitals, made orthogonal by Löwdin's method, and our own script averages over energy, so counts and shares are approximate.", "A shell's centre is the mean energy of the middle 80% of its filled states, over all its element's atoms, and its marks are the means around their 10% and 90% points. Its count includes its share of the bonds, so a formally empty shell has one too.", "What a shell has below the lowest energy that is counted, as in the 2s bands of N, O and F, is left out, so its count can be short.", "Energies are from the valence-band top, and states are counted down to −12 eV, or −17 for K 3p and Sb 5s. A shell may have gaps between its marks, so its centre is a mean and needn't be a level. Weight in a distant band can pull a mark far out, and the centre too.", "The shares of the highest filled and the lowest empty state are means over any states that are degenerate with them. Those within 0.3 eV can differ, since a flatter band nearby can outweigh that state.", "The rest of the states lies in shells that aren't named, such as most elements' outer s, or in no orbital, as between the atoms. Most metals' empty p shells aren't projected on, so their neighbours' counts and shares take in part of that weight.", "These states are calculated without spin–orbit coupling, which would split Sb 5p.", "The remaining notes are on the crystal's structure and ground state.", "The gap in r²SCAN is typically 20 to 30% too narrow, by our tests."], "caution": "The crystal's structure or ground state is in some doubt; see the notes after the results.", "values": {"filled_shells": {"K 3p": {"electrons_per_atom": 6.0, "centre_eV": -12.87, "lower_mark_eV": -13.0, "upper_mark_eV": -12.7}, "Sb 5s": {"electrons_per_atom": 1.4, "centre_eV": -6.66, "lower_mark_eV": -9.1, "upper_mark_eV": -0.7}, "Sb 5p": {"electrons_per_atom": 1.7, "centre_eV": -3.38, "lower_mark_eV": -5.2, "upper_mark_eV": -0.6}, "O 2p": {"electrons_per_atom": 5.1, "centre_eV": -2.81, "lower_mark_eV": -5.8, "upper_mark_eV": -1.3}}, "shares_within_0.3_eV_of_the_valence_band_top_percent": {"O 2p": 56, "Sb 5p": 23, "Sb 5s": 16, "the rest": 5}, "shares_within_0.3_eV_of_the_conduction_band_bottom_percent": {"Sb 5p": 71, "O 2p": 9, "Sb 5s": 1, "the rest": 19}, "shares_of_the_highest_filled_state_percent": {"O 2p": 56, "Sb 5p": 26, "Sb 5s": 13, "the rest": 5}, "shares_of_the_lowest_empty_state_percent": {"Sb 5p": 74, "O 2p": 8, "the rest": 19}}, "structure": {"cell": {"a": 7.879, "b": 8.325, "c": 5.598, "beta": 124.81}, "sites": [["K", "4e", 0, 0.1345, 0.25], ["Sb", "4e", 0, 0.5978, 0.25], ["O", "8f", 0.1811, 0.4488, 0.219]], "relaxed_in": "r²SCAN", "starting_structure": "a calculated one from the Materials Project"}, "ground_state": {"method": "r²SCAN", "program": "our DFT code", "energy_above_hull_meV_per_atom": 0, "magnetic_order": "none"}, "notes_on_the_results": {"notes": ["The highest energy at which K 3p holds most of the states is −12.66 eV, and the next band begins 3.25 eV above that.", "The remaining notes are on the crystal's structure and ground state.", "Learned potentials relaxed some other structures of this formula and put them higher, and DFT didn't calculate them, so one may still be lower."]}, "run_times": {"this_property": ["Our DFT code, r²SCAN single point with density of states (8 atoms, 150 k-points, 1,452-point k-mesh for the density of states): 12 s on 16 vCPUs (AMD EPYC)."]}}